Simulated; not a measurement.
{"title": "Infrared bands before and after a step. First ligand exchange, on α-cristobalite SiO₂(101) with 4.9 single silanols per nm²: BCl₃ binds at O–H and loses Cl as HCl", "sort": "first ligand exchange", "process": "Steps of this sort occur in a precursor's half-cycle of atomic layer deposition. These molecules and this surface are one of many combinations that were calculated for comparison, and need not be a working process.", "equation": "O–H* + BCl₃ → O–BCl₂* + HCl", "notation": "A star marks what is bound to the surface.", "surface": "α-cristobalite SiO₂(101) with 4.9 single silanols per nm²", "molecules": ["BCl₃, boron trichloride", "HCl, hydrogen chloride"], "series": [{"series": "on several surfaces: BCl₃ binds at X–H and loses Cl as HCl", "what_changes": "the surface", "here": "α-cristobalite SiO₂(101) with 4.9 single silanols per nm²"}, {"series": "on α-cristobalite SiO₂(101) with 4.9 single silanols per nm²: MCl₃ binds at O–H and loses Cl as HCl", "what_changes": "the central atom M", "here": "B"}, {"series": "on α-cristobalite SiO₂(101) with 4.9 single silanols per nm²: BL₃ binds at O–H and loses L as HL", "what_changes": "the ligand L", "here": "Cl"}, {"series": "on α-cristobalite SiO₂(101) with 4.9 single silanols per nm²: BCl₃ loses one Cl after another, the first as it arrives from the gas", "what_changes": "the number of ligands already lost", "here": 0}], "method": {"structures": "The slab was cut from the bulk crystal, with two sheets of tetrahedra. Its lowest layers are held at the bulk's places, and their cut bonds are capped with H. Its top was annealed with the learned potential PET-MAD-S 1.6, and r²SCAN+rVV10 then chose among several forms. The cell has r²SCAN+rVV10's own lattice constants. A learned potential (or in a few steps a rule) proposed the step's product, and r²SCAN+rVV10 in our DFT code relaxed it and the surface before the step. Lower forms may exist. The periodic cell is 12.86 by 12.86 Å at 99°, with about 10 Å of vacuum along z. For this record each method relaxed all but the 40 held atoms again, in that same cell, by our quasi-Newton optimiser on VASP's forces, to 0.015 eV/Å unless a doubt says otherwise.", "dft": "Plane-wave PAW DFT in VASP 6.6.1, with a cutoff of 520 eV, the Γ point alone, Gaussian smearing of 0.01 eV, a dipole correction, and no spin unless a note says so. A value is r²SCAN+rVV10's unless it names another method.", "vibrations": "Each method's force constants are from central differences of its forces, at ±0.03 Å, or ±0.015 Å for an H on C, N, O, F or another H. Only the atoms whose positions are listed move: the added and the reacting groups, some other groups whose bond to H the step stretches, shortens or turns, and some of the atoms that hold them. The others are held in place, and atoms that a translation of the slab relates share their constants.", "bands": "A band gathers nearby modes with one assignment, and gives their summed intensity and their mean wavenumber, weighted by the intensities of r²SCAN+rVV10's modes. Another method's modes, and those with every moving H replaced by D, are matched by overlap, and left out where that is poor. Modes under 300 cm⁻¹ aren't given, nor the slab's own, nor most that are dark because like groups move out of phase. A band's coupling is the kinetic energy that the held neighbours would have as free masses, as a share of its own. It's stated from 4%, where the band is less sure, and the band is left out from 8%, or from 30% for a ligand's own motion. Some that are given still lie among the slab's own phonons, and would mix with them.", "assignments": "Our code makes the assignments, by each bond's share of the potential energy and the bends' kinetic energies. Shares are rough for bends, and for bonds in a ring or a bridge, so a name with a share under half is unsure too. “On” lists a group's bonded neighbours, and a dash says nothing of a bond's order. Symmetric and antisymmetric compare a bridge's bonds to like atoms, and otherwise the like bonds of the atom that is named first. A skeletal bend changes the directions of the named atom's bonds to heavy atoms. Its share is scaled down above 1100 cm⁻¹, where such motion is mostly recoil. A group is called hydrogen-bonded if its H points towards a C, N, O or F within 2.2 Å, and weakly so within 2.6 Å. Those limits are 2.3 and 2.9 Å for a heavier chalcogen or halogen, and 1.8 and 2.05 Å for a hydride. A force constant is the Cartesian one between the bond's two atoms, along the bond, and not a valence one.", "intensities": "An intensity is the usual double-harmonic one, per mole of cells, for only the named directions of the field. The normal one is from the slope of the whole cell's dipole, so it includes the slab's screening, and is that for a field in the vacuum. That slope is found from the forces in fields of ±0.1 V/Å in PBEsol, and otherwise from the displacements. The in-plane one sums both directions, from PBEsol's Born charges by perturbation theory, with no dipole correction. These are rough on so few k-points, and what their sum misses zero by is taken off the slab's own heavy atoms. ", "anharmonicity": "“With anharmonicity” is an estimate for stretches of H, which takes each bond as a Morse oscillator whose exponent is from DFT's forces at ±0.06 Å, with one exponent for all of a carbon's H. It's rough for hydrogen-bonded groups."}, "known_errors": ["Against 27 measured bands of groups on oxides and nitrides, mostly as powders or films, r²SCAN+rVV10's wavenumbers (with anharmonicity for stretches of H, and otherwise harmonic) are a median 1.5% off, or 27 cm⁻¹, with 11 too high. 25 are within 6%, and the worst is 9% off. Of 24 differences of 20 cm⁻¹ or more between like bands, 19 have the right sign, and their median error is 60%. 2 more measured bands couldn't be matched with a calculated one. 1 hadn't finished, and couldn't turn the verdict. That missed our marks, which were a median of 2.5%, nine in ten within 6%, four signs in five, and differences to 50%.", "Intensities weren't checked on surfaces. In 21 measured bands of 8 small gases, r²SCAN+rVV10's are a median 18% off, and lie between 0.7 and 1.6 times the measured ones, which are themselves unsure by 10 to 20%.", "On 10 structures, letting one more shell of atoms move moved the bands above 1200 cm⁻¹ by a median of under 0.1% (at most 0.9%), and moved or split the lower ones by a median 0.7% (at most 7.4%). The former's intensities of over 10 km/mol changed by a median of under 1% (at most 87%).", "On 10 structures, a cutoff of 800 eV with finer grids (or on a metal a finer k-mesh and semicore shells) moved the bands above 1200 cm⁻¹ by a median 0.4% (at most 0.9%), and moved or split the lower ones by a median 0.2% (at most 2.1%). The former's intensities of over 10 km/mol changed by a median 3% (at most 25%).", "Wavenumbers are unscaled, and are for this one structure at rest, with its periodic images moving in phase. Overtones, Fermi resonances, line widths, temperature, other conformers and sites, and coupling to groups that are held are all left out."], "before_the_step": {"moving_atoms": "Si₃H₃O₃", "modes_given": "9 of 27", "bands": [{"assignment": "O–H stretch of weakly hydrogen-bonded OH on Si", "at": "O105 O106", "modes": 2, "harmonic_per_cm": {"r²SCAN+rVV10": 3773, "rev-vdW-DF2": 3622, "PBEsol": 3588}, "with_anharmonicity_per_cm": 3582, "harmonic_with_D_per_cm": 2747, "normal_intensity_km_per_mol": {"r²SCAN+rVV10": 8.9, "rev-vdW-DF2": 6.0, "PBEsol": 3.4}, "bond_Å": {"r²SCAN+rVV10": 0.964, "rev-vdW-DF2": 0.976, "PBEsol": 0.979}, "force_constant_eV_per_Å2": 48.9, "hydrogen_bond": "2.55 Å from H to O"}, {"assignment": "O–H stretch of weakly hydrogen-bonded OH on Si", "at": "O98", "modes": 1, "harmonic_per_cm": {"r²SCAN+rVV10": 3697, "rev-vdW-DF2": 3540, "PBEsol": 3493}, "with_anharmonicity_per_cm": 3500, "harmonic_with_D_per_cm": 2693, "bond_Å": {"r²SCAN+rVV10": 0.968, "rev-vdW-DF2": 0.981, "PBEsol": 0.984}, "force_constant_eV_per_Å2": 47.1, "hydrogen_bond": "2.30 Å from H to O"}, {"assignment": "bend of OH on Si", "at": "O98", "share_percent": 61, "mixed_with": "Si–O stretch of OH on Si (21%); motion of the slab's own bonds (17%)", "modes": 1, "harmonic_per_cm": {"r²SCAN+rVV10": 983, "rev-vdW-DF2": 976, "PBEsol": 991}}, {"assignment": "Si–O stretch of OH on Si", "at": "O98 O105 O106", "share_percent": 51, "mixed_with": "bend of OH on Si (29%); motion of the slab's own bonds (20%)", "modes": 5, "harmonic_per_cm": {"r²SCAN+rVV10": 915, "rev-vdW-DF2": 894, "PBEsol": 905}, "range_per_cm": [891, 957], "harmonic_with_D_per_cm": 873, "bond_Å": {"r²SCAN+rVV10": 1.63, "rev-vdW-DF2": 1.644, "PBEsol": 1.641}, "force_constant_eV_per_Å2": 26.4}], "strongest_left_out_for_their_coupling": ["torsion of OH on Si"]}, "after_the_step": {"moving_atoms": "BSi₃H₂O₃Cl₂", "modes_given": "11 of 33", "bands": [{"assignment": "O–H stretch of weakly hydrogen-bonded OH on Si", "at": "O105", "modes": 1, "harmonic_per_cm": {"r²SCAN+rVV10": 3754, "rev-vdW-DF2": 3616, "PBEsol": 3595}, "with_anharmonicity_per_cm": 3560, "harmonic_with_D_per_cm": 2735, "normal_intensity_km_per_mol": {"r²SCAN+rVV10": 1.9, "rev-vdW-DF2": 1.3, "PBEsol": 0.6}, "bond_Å": {"r²SCAN+rVV10": 0.965, "rev-vdW-DF2": 0.976, "PBEsol": 0.978}, "force_constant_eV_per_Å2": 48.7, "hydrogen_bond": "2.44 Å from H to O"}, {"assignment": "O–H stretch of weakly hydrogen-bonded OH on Si", "at": "O106", "modes": 1, "harmonic_per_cm": {"r²SCAN+rVV10": 3689, "rev-vdW-DF2": 3541, "PBEsol": 3478}, "with_anharmonicity_per_cm": 3482, "harmonic_with_D_per_cm": 2688, "bond_Å": {"r²SCAN+rVV10": 0.967, "rev-vdW-DF2": 0.979, "PBEsol": 0.983}, "force_constant_eV_per_Å2": 46.7, "hydrogen_bond": "2.37 Å from H to Cl"}, {"assignment": "B–O stretch of O on B and Si", "at": "O98", "modes": 1, "harmonic_per_cm": {"r²SCAN+rVV10": 1370, "rev-vdW-DF2": 1337, "PBEsol": 1359}, "harmonic_with_D_per_cm": 1370, "bond_Å": {"r²SCAN+rVV10": 1.333, "rev-vdW-DF2": 1.342, "PBEsol": 1.338}, "force_constant_eV_per_Å2": 34.8}, {"assignment": "Si–O stretch of OH on Si", "at": "O105 O106", "share_percent": 71, "mixed_with": "motion of the slab's own bonds (20%)", "modes": 2, "harmonic_per_cm": {"r²SCAN+rVV10": 970, "rev-vdW-DF2": 944, "PBEsol": 954}, "range_per_cm": [962, 974], "by_field_per_cm": {"normal": 966, "in_plane": 972}, "harmonic_with_D_per_cm": 943, "bond_Å": {"r²SCAN+rVV10": 1.621, "rev-vdW-DF2": 1.635, "PBEsol": 1.63}, "force_constant_eV_per_Å2": 27.5}, {"assignment": "antisymmetric B–Cl stretch of Cl on B", "at": "Cl114 Cl116", "share_percent": 67, "mixed_with": "skeletal bend at B on two Cl and O (22%)", "modes": 1, "harmonic_per_cm": {"r²SCAN+rVV10": 924, "rev-vdW-DF2": 906, "PBEsol": 922}, "harmonic_with_D_per_cm": 915, "bond_Å": {"r²SCAN+rVV10": 1.758, "rev-vdW-DF2": 1.764, "PBEsol": 1.757}, "force_constant_eV_per_Å2": 15.6}, {"assignment": "bend of OH on Si", "at": "O105 O106", "share_percent": 34, "mixed_with": "Si–O stretch of O on B and Si (17%); Si–O stretch of OH on Si (16%)", "modes": 2, "harmonic_per_cm": {"r²SCAN+rVV10": 875, "rev-vdW-DF2": 853, "PBEsol": 863}, "range_per_cm": [865, 880], "by_field_per_cm": {"normal": 880, "in_plane": 874}}, {"assignment": "symmetric B–Cl stretch of Cl on B", "at": "Cl114 Cl116", "share_percent": 55, "mixed_with": "skeletal bend at B on two Cl and O (16%); motion of the slab's own bonds (15%)", "coupling_percent": 17, "modes": 1, "harmonic_per_cm": {"r²SCAN+rVV10": 528, "rev-vdW-DF2": 513, "PBEsol": 515}, "harmonic_with_D_per_cm": 528, "in_plane_intensity_km_per_mol": {"PBEsol": 0.6}, "bond_Å": {"r²SCAN+rVV10": 1.758, "rev-vdW-DF2": 1.765, "PBEsol": 1.757}, "force_constant_eV_per_Å2": 15.5}, {"assignment": "skeletal bend at B on two Cl and O", "at": "B113", "coupling_percent": 7, "modes": 1, "harmonic_per_cm": {"r²SCAN+rVV10": 500, "rev-vdW-DF2": 480, "PBEsol": 482}, "harmonic_with_D_per_cm": 499, "normal_intensity_km_per_mol": {"r²SCAN+rVV10": 0.5, "rev-vdW-DF2": 0.3, "PBEsol": 0.1}}], "strongest_left_out_for_their_coupling": ["torsion of OH on Si", "skeletal bend at B on two Cl and O"]}, "difference_spectrum": {"about": "r²SCAN+rVV10's harmonic spectrum of the moving groups alone, after the step less before, for a field along the normal, with Gaussian lines 20 cm⁻¹ wide at half height. These are its largest peaks above 1050 cm⁻¹ that come from the bands given, each as the km/mol of one line of the same height. A band that only shifts makes a loss beside a gain, though one of the two can be too low or too weak to be listed. Gases aren't included. Nor are any groups that were held, whose intensities can change by as much or more, as an adsorbate screens or turns them.", "peaks": [{"per_cm": 3773, "loss": 8.7, "mostly": "O–H stretch of weakly hydrogen-bonded OH on Si"}, {"per_cm": 3750, "gain": 1.5, "mostly": "O–H stretch of weakly hydrogen-bonded OH on Si"}, {"per_cm": 3713, "mostly": "O–H stretch of weakly hydrogen-bonded OH on Si"}, {"per_cm": 3689, "mostly": "O–H stretch of weakly hydrogen-bonded OH on Si"}, {"per_cm": 1370, "mostly": "B–O stretch of O on B and Si"}], "held_groups": "By PBEsol's forces in fields of ±0.1 V/Å, and with each bond as a local mode, the held bonds' stretches' summed normal intensity goes from 35 to 39 km/mol for 5 O–H."}, "run_times": ["r²SCAN+rVV10 relaxation in VASP, after a rough warm-up in PBEsol, 2 runs (112 to 114 atoms): 509 to 645 s each on 32 vCPUs (AMD EPYC).", "r²SCAN+rVV10 force constants and dipole derivatives by finite differences in VASP, after a rough warm-up in PBEsol, 10 runs (112 to 114 atoms): 931 to 3,211 s each on 32 vCPUs (AMD EPYC, Intel Xeon).", "rev-vdW-DF2 relaxation in VASP, after a rough warm-up in PBEsol, 2 runs (112 to 114 atoms): 1,349 to 1,670 s each on 16 vCPUs (AMD EPYC).", "rev-vdW-DF2 force constants and dipole derivatives by finite differences in VASP, after a rough warm-up in PBEsol, 9 runs (112 to 114 atoms): 891 to 4,744 s each on 16 vCPUs (AMD EPYC).", "PBEsol relaxation in VASP, after a rough warm-up in PBEsol, 2 runs (112 to 114 atoms): 649 to 685 s each on 16 vCPUs (AMD EPYC, Intel Xeon).", "PBEsol force constants and dipole derivatives by finite differences in VASP, after a rough warm-up in PBEsol, 9 runs (112 to 114 atoms): 498 to 2,582 s each on 16 vCPUs (AMD EPYC).", "PBEsol Born charges by perturbation theory in VASP, after a rough warm-up in PBEsol, 2 runs (112 to 114 atoms): 2,656 to 7,893 s each on 16 vCPUs (AMD EPYC, Intel Xeon).", "PBEsol forces in two fields along the normal in VASP, after a rough warm-up in PBEsol, 2 runs (112 to 114 atoms): 276 to 342 s each on 16 vCPUs (AMD EPYC)."]}